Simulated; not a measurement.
{"formula": "RbNiBr3", "space_group": "P6_3/mmc", "property": "Bader charges", "method": {"name": "r²SCAN+U+rVV10 (U = 2.4 eV on Ni), with Bader's analysis of the density", "program": "our DFT code", "known_error": "In our tests on over 100 crystals, our DFT code's and VASP's mean charges of an element differed by 0.01 e in the median, and by about 0.3 e at most, in perchlorates, where our DFT code's match a calculation with all the electrons."}, "notes": ["A Bader charge is not an oxidation state: in a salt it's usually smaller, and in an alloy it also counts how the atoms share the space.", "Our own script averages the atoms' charges, and gives any maximum of the density on a bond between two like atoms of a non-metal or metalloid to those atoms.", "The remaining notes are on the crystal's structure and ground state.", "In our tests on five chlorides and bromides, the gap in r²SCAN with a U was up to 1.5 eV too narrow.", "r²SCAN+U+rVV10 can choose the wrong magnetic order, or give one to a crystal that really has none."], "structure": {"cell": {"a": 7.283, "c": 6.185}, "sites": [["Rb", "2c", "1/3", "2/3", 0.25], ["Ni", "2a", 0, 0, 0], ["Br", "6h", 0.8385, 0.677, 0.25]], "relaxed_in": "r²SCAN+U+rVV10 (U = 2.4 eV on Ni)", "starting_structure": "a measured one from the Crystallography Open Database"}, "values": {"mean_charges_e": {"Rb": 0.87, "Ni": 1.02, "Br": -0.63}, "mean_basin_volumes_Å3": {"Rb": 28.7, "Ni": 10.9, "Br": 34.1}}, "ground_state": {"method": "r²SCAN+U+rVV10", "program": "our DFT code", "energy_above_hull_meV_per_atom": 0, "magnetic_order": "antiferromagnetic"}, "run_times": {"this_property": ["Our DFT code, r²SCAN+U+rVV10 single point with Bader charges (20 atoms, 108 k-points, spin-polarised): 46 s on 16 vCPUs (AMD EPYC)."]}}